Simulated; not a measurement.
{"material": "Si₀.₄₆₈₇₅Ge₀.₅₃₁₂₅/Si₀.₈₁₂₅Ge₀.₁₈₇₅ on Si₀.₈₁₂₅Ge₀.₁₈₇₅(110)", "family": "junctions of silicon, germanium and tin", "design": {"substrate": "Si0.8125Ge0.1875", "face": "110", "first": "Si0.46875Ge0.53125", "second": "Si0.8125Ge0.1875"}, "junction": "Si₀.₄₆₈₇₅Ge₀.₅₃₁₂₅/Si₀.₈₁₂₅Ge₀.₁₈₇₅ on Si₀.₈₁₂₅Ge₀.₁₈₇₅(110)", "substrate": "Si0.8125Ge0.1875", "face": "110", "method": "VASP. Each layer is strained to the substrate's lattice and relaxed in r²SCAN+rVV10. Its band edges are HSE06's, plus the shift that spin–orbit coupling gives the valence edge in r²SCAN. A superlattice of the two, relaxed in r²SCAN, lines them up. An alloy's conduction edge is the centre of its lowest unfolded valley. Its valence edge comes from the centre of its cell's three top levels, split again by the standard three-band formula, with its parents' calculated splitting under this strain and the cell's own strength of spin–orbit coupling.", "check_against_measurements": {"summary": "Against 19 measured junctions on (001), the barrier for holes missed by 0.10 eV on average, which passed narrowly. Most were measured by only one laboratory each, 17 have pure silicon as one side, and only three differ in tin, by up to 10%. The four barriers for electrons all join silicon to alloys with at most 35% germanium, so those in germanium-rich or tin alloys are unchecked, as are junctions of germanium with its tin alloys, the (110) face and the gaps.", "properties": {"barrier for holes": {"bar": "met", "least_change_taken_as_resolved": "0.2 eV"}, "barrier for electrons": {"bar": "missed, with only four measured junctions against the six needed, though those were 0.05 eV off on average", "least_change_taken_as_resolved": "0.2 eV"}}}, "limits": "The atoms are at rest and the interfaces abrupt. Each layer is taken as coherent and uniform, whether or not it could be grown so. This method's gaps are mostly too small, by up to about 0.3 eV in cubic III–V compounds, 0.5 in cubic II–VI ones and 0.9 in ZnO, so it can close a narrow gap that is really open. Against the centre of the top levels in cells of 256 atoms, in r²SCAN without spin–orbit coupling, an alloy's valence edge was mostly within 0.04 eV, but up to 0.12 too low in alloys of very unlike anions, whose highest, partly localised level lay up to 0.18 above it. The small cell also mixes the valleys, so the conduction edge can lie 0.3 eV above the cell's lowest level, and is then uncertain by about 0.1.", "definition": "A barrier is the step in energy that a carrier meets in passing from the first layer into the second, as the mean of the superlattice's two interfaces. For electrons it is the second layer's conduction edge less the first's, and for holes the first layer's valence edge less the second's.", "barriers_eV": {"HSE06": {"electrons": -0.11, "holes": 0.35}, "HSE06 with spin–orbit coupling": {"electrons": -0.11, "holes": 0.366}}, "alignment_as_calculated": "of type II, with electrons in the second layer and holes in the first, whose edges lie 0.69 eV apart, though its smaller barrier is near enough to zero for the method's error to change the type", "first_layer": {"material": "Si0.46875Ge0.53125", "cell": "one special quasirandom structure of 32 atoms", "unstrained_a_by_Vegards_law_A": 5.548, "mean_strain_in_plane_percent": -1.35, "strain_along_growth_axis_percent": 0.4, "mean_tensile_stress_in_plane_GPa": -2.5, "mean_bond_lengths_A": {"Ge–Ge": 2.422, "Si–Ge": 2.38, "Si–Si": 2.345}, "band_gap_eV": {"HSE06": 0.848, "HSE06 with spin–orbit coupling": 0.798}, "HSE06_valleys_above_conduction_edge_eV": {"Δ": [0.14, 0.14, 0.0], "X": [0.26, 0.25, 0.06], "L": [0.7, 0.69, 0.49, 0.5], "Γ": [1.64]}, "splitting_of_top_two_valence_bands_from_its_parents_under_this_strain_eV": 0.083, "small_cells_own_highest_level_above_the_valence_edge_eV": -0.008, "structure_before_relaxing": {"cell_A": [[7.74, 0.0, 0.0], [0.0, 10.946, 0.0], [0.0, 0.0, 7.91]], "symbols": ["Ge", "Ge", "Ge", "Ge", "Ge", "Si", "Si", "Si", "Si", "Si", "Si", "Ge", "Si", "Ge", "Si", "Si", "Ge", "Si", "Ge", "Ge", "Ge", "Ge", "Ge", "Si", "Si", "Ge", "Ge", "Ge", "Si", "Si", "Ge", "Si"], "positions_A": [[0.0, 0.0, 0.989], [0.0, 1.368, 2.966], [1.935, 2.736, 2.966], [1.935, 4.105, 0.989], [0.0, 0.0, 4.944], [0.0, 1.368, 6.922], [1.935, 2.736, 6.922], [1.935, 4.105, 4.944], [0.0, 5.473, 0.989], [0.0, 6.841, 2.966], [1.935, 8.21, 2.966], [1.935, 9.578, 0.989], [0.0, 5.473, 4.944], [0.0, 6.841, 6.922], [1.935, 8.21, 6.922], [1.935, 9.578, 4.944], [3.87, 0.0, 0.989], [3.87, 1.368, 2.966], [5.805, 2.736, 2.966], [5.805, 4.105, 0.989], [3.87, 0.0, 4.944], [3.87, 1.368, 6.922], [5.805, 2.736, 6.922], [5.805, 4.105, 4.944], [3.87, 5.473, 0.989], [3.87, 6.841, 2.966], [5.805, 8.21, 2.966], [5.805, 9.578, 0.989], [3.87, 5.473, 4.944], [3.87, 6.841, 6.922], [5.805, 8.21, 6.922], [5.805, 9.578, 4.944]]}, "structure_after_relaxing": {"cell_A": [[7.74, 0.0, 0.0], [0.0, 10.946, 0.0], [0.0, 0.0, 7.878]], "symbols": ["Ge", "Ge", "Ge", "Ge", "Ge", "Si", "Si", "Si", "Si", "Si", "Si", "Ge", "Si", "Ge", "Si", "Si", "Ge", "Si", "Ge", "Ge", "Ge", "Ge", "Ge", "Si", "Si", "Ge", "Ge", "Ge", "Si", "Si", "Ge", "Si"], "positions_A": [[0.014, 0.029, 0.949], [0.003, 1.366, 2.968], [1.963, 2.767, 2.985], [1.934, 4.119, 0.958], [0.012, -0.028, 4.958], [0.029, 1.389, 6.875], [1.908, 2.765, 6.863], [1.934, 4.119, 4.948], [0.012, 5.51, 1.009], [0.03, 6.808, 2.969], [1.908, 8.193, 2.983], [1.936, 9.516, 0.985], [0.01, 5.46, 4.9], [0.025, 6.813, 6.88], [1.962, 8.192, 6.864], [1.936, 9.518, 4.924], [3.857, 0.03, 1.011], [3.865, 1.369, 2.97], [5.775, 2.766, 2.985], [5.805, 4.153, 0.985], [3.86, -0.027, 4.896], [3.842, 1.388, 6.876], [5.835, 2.767, 6.863], [5.805, 4.151, 4.924], [3.858, 5.51, 0.955], [3.841, 6.808, 2.968], [5.835, 8.193, 2.984], [5.805, 9.567, 0.981], [3.859, 5.459, 4.955], [3.844, 6.813, 6.879], [5.774, 8.194, 6.863], [5.805, 9.566, 4.927]]}}, "second_layer": {"material": "Si0.8125Ge0.1875", "cell": "one special quasirandom structure of 32 atoms", "unstrained_a_by_Vegards_law_A": 5.473, "mean_strain_in_plane_percent": 0.0, "strain_along_growth_axis_percent": -0.16, "mean_tensile_stress_in_plane_GPa": 0.2, "mean_bond_lengths_A": {"Ge–Ge": 2.431, "Si–Ge": 2.388, "Si–Si": 2.356}, "band_gap_eV": {"HSE06": 1.088, "HSE06 with spin–orbit coupling": 1.055}, "HSE06_valleys_above_conduction_edge_eV": {"Δ": [0.01, 0.01, 0.0], "X": [0.1, 0.1, 0.11], "L": [0.85, 0.84, 0.85, 0.87], "Γ": [2.09]}, "splitting_of_top_two_valence_bands_from_its_parents_under_this_strain_eV": 0.0, "small_cells_own_highest_level_above_the_valence_edge_eV": 0.007, "structure_before_relaxing": {"cell_A": [[7.74, 0.0, 0.0], [0.0, 10.946, 0.0], [0.0, 0.0, 7.74]], "symbols": ["Si", "Si", "Si", "Si", "Si", "Ge", "Ge", "Si", "Si", "Si", "Ge", "Si", "Si", "Si", "Si", "Ge", "Si", "Ge", "Si", "Si", "Si", "Si", "Si", "Si", "Si", "Si", "Si", "Si", "Si", "Si", "Si", "Ge"], "positions_A": [[0.0, 0.0, 0.968], [0.0, 1.368, 2.902], [1.935, 2.736, 2.902], [1.935, 4.105, 0.968], [0.0, 0.0, 4.837], [0.0, 1.368, 6.772], [1.935, 2.736, 6.772], [1.935, 4.105, 4.837], [0.0, 5.473, 0.968], [0.0, 6.841, 2.902], [1.935, 8.21, 2.902], [1.935, 9.578, 0.968], [0.0, 5.473, 4.837], [0.0, 6.841, 6.772], [1.935, 8.21, 6.772], [1.935, 9.578, 4.837], [3.87, 0.0, 0.968], [3.87, 1.368, 2.902], [5.805, 2.736, 2.902], [5.805, 4.105, 0.968], [3.87, 0.0, 4.837], [3.87, 1.368, 6.772], [5.805, 2.736, 6.772], [5.805, 4.105, 4.837], [3.87, 5.473, 0.968], [3.87, 6.841, 2.902], [5.805, 8.21, 2.902], [5.805, 9.578, 0.968], [3.87, 5.473, 4.837], [3.87, 6.841, 6.772], [5.805, 8.21, 6.772], [5.805, 9.578, 4.837]]}, "structure_after_relaxing": {"cell_A": [[7.74, 0.0, 0.0], [0.0, 10.946, 0.0], [0.0, 0.0, 7.728]], "symbols": ["Si", "Si", "Si", "Si", "Si", "Ge", "Ge", "Si", "Si", "Si", "Ge", "Si", "Si", "Si", "Si", "Ge", "Si", "Ge", "Si", "Si", "Si", "Si", "Si", "Si", "Si", "Si", "Si", "Si", "Si", "Si", "Si", "Ge"], "positions_A": [[-0.006, -0.021, 0.989], [-0.001, 1.38, 2.89], [1.911, 2.761, 2.895], [1.934, 4.134, 0.99], [-0.007, 0.019, 4.806], [-0.029, 1.363, 6.768], [1.96, 2.76, 6.765], [1.934, 4.135, 4.806], [-0.007, 5.467, 0.963], [-0.027, 6.818, 2.891], [1.939, 8.185, 2.873], [1.935, 9.587, 0.942], [-0.007, 5.478, 4.834], [-0.0, 6.833, 6.769], [1.931, 8.186, 6.786], [1.935, 9.592, 4.856], [3.878, -0.021, 0.942], [3.87, 1.38, 2.89], [5.828, 2.759, 2.894], [5.805, 4.109, 0.963], [3.879, 0.02, 4.852], [3.899, 1.364, 6.768], [5.782, 2.759, 6.766], [5.805, 4.11, 4.833], [3.876, 5.467, 0.971], [3.898, 6.818, 2.892], [5.801, 8.184, 2.873], [5.806, 9.562, 0.969], [3.876, 5.477, 4.826], [3.87, 6.833, 6.77], [5.809, 8.185, 6.785], [5.806, 9.562, 4.825]]}}, "superlattice_before_relaxing": {"cell_A": [[7.74, 0.0, 0.0], [0.0, 10.946, 0.0], [0.0, 0.0, 31.21]], "symbols": ["Ge", "Ge", "Ge", "Ge", "Ge", "Si", "Si", "Si", "Si", "Si", "Si", "Ge", "Si", "Ge", "Si", "Si", "Ge", "Si", "Ge", "Ge", "Ge", "Ge", "Ge", "Si", "Si", "Ge", "Ge", "Ge", "Si", "Si", "Ge", "Si", "Ge", "Ge", "Ge", "Ge", "Ge", "Si", "Si", "Si", "Si", "Si", "Si", "Ge", "Si", "Ge", "Si", "Si", "Ge", "Si", "Ge", "Ge", "Ge", "Ge", "Ge", "Si", "Si", "Ge", "Ge", "Ge", "Si", "Si", "Ge", "Si", "Si", "Si", "Si", "Si", "Si", "Ge", "Ge", "Si", "Si", "Si", "Ge", "Si", "Si", "Si", "Si", "Ge", "Si", "Ge", "Si", "Si", "Si", "Si", "Si", "Si", "Si", "Si", "Si", "Si", "Si", "Si", "Si", "Ge", "Si", "Si", "Si", "Si", "Si", "Ge", "Ge", "Si", "Si", "Si", "Ge", "Si", "Si", "Si", "Si", "Ge", "Si", "Ge", "Si", "Si", "Si", "Si", "Si", "Si", "Si", "Si", "Si", "Si", "Si", "Si", "Si", "Ge"], "positions_A": [[0.014, 0.029, 0.949], [0.003, 1.366, 2.968], [1.963, 2.767, 2.985], [1.934, 4.119, 0.958], [0.012, 10.918, 4.958], [0.029, 1.389, 6.875], [1.908, 2.765, 6.863], [1.934, 4.119, 4.948], [0.012, 5.51, 1.009], [0.03, 6.808, 2.969], [1.908, 8.193, 2.983], [1.936, 9.516, 0.985], [0.01, 5.46, 4.9], [0.025, 6.813, 6.88], [1.962, 8.192, 6.864], [1.936, 9.518, 4.924], [3.857, 0.03, 1.011], [3.865, 1.369, 2.97], [5.775, 2.766, 2.985], [5.805, 4.153, 0.985], [3.86, 10.919, 4.896], [3.842, 1.388, 6.876], [5.835, 2.767, 6.863], [5.805, 4.151, 4.924], [3.858, 5.51, 0.955], [3.841, 6.808, 2.968], [5.835, 8.193, 2.984], [5.805, 9.567, 0.981], [3.859, 5.459, 4.955], [3.844, 6.813, 6.879], [5.774, 8.194, 6.863], [5.805, 9.566, 4.927], [0.014, 0.029, 8.826], [0.003, 1.366, 10.846], [1.963, 2.767, 10.862], [1.934, 4.119, 8.836], [0.012, 10.918, 12.835], [0.029, 1.389, 14.753], [1.908, 2.765, 14.74], [1.934, 4.119, 12.826], [0.012, 5.51, 8.886], [0.03, 6.808, 10.846], [1.908, 8.193, 10.861], [1.936, 9.516, 8.862], [0.01, 5.46, 12.778], [0.025, 6.813, 14.757], [1.962, 8.192, 14.742], [1.936, 9.518, 12.801], [3.857, 0.03, 8.888], [3.865, 1.369, 10.848], [5.775, 2.766, 10.862], [5.805, 4.153, 8.862], [3.86, 10.919, 12.774], [3.842, 1.388, 14.754], [5.835, 2.767, 14.74], [5.805, 4.151, 12.802], [3.858, 5.51, 8.832], [3.841, 6.808, 10.846], [5.835, 8.193, 10.862], [5.805, 9.567, 8.859], [3.859, 5.459, 12.833], [3.844, 6.813, 14.757], [5.774, 8.194, 14.74], [5.805, 9.566, 12.804], [7.734, 10.925, 16.744], [7.739, 1.38, 18.645], [1.911, 2.761, 18.65], [1.934, 4.134, 16.745], [7.733, 0.019, 20.561], [7.711, 1.363, 22.523], [1.96, 2.76, 22.52], [1.934, 4.135, 20.561], [7.733, 5.467, 16.718], [7.713, 6.818, 18.646], [1.939, 8.185, 18.628], [1.935, 9.587, 16.697], [7.733, 5.478, 20.589], [7.74, 6.833, 22.524], [1.931, 8.186, 22.541], [1.935, 9.592, 20.611], [3.878, 10.925, 16.697], [3.87, 1.38, 18.645], [5.828, 2.759, 18.649], [5.805, 4.109, 16.718], [3.879, 0.02, 20.607], [3.899, 1.364, 22.523], [5.782, 2.759, 22.521], [5.805, 4.11, 20.588], [3.876, 5.467, 16.726], [3.898, 6.818, 18.647], [5.801, 8.184, 18.628], [5.806, 9.562, 16.724], [3.876, 5.477, 20.581], [3.87, 6.833, 22.525], [5.809, 8.185, 22.54], [5.806, 9.562, 20.58], [7.734, 10.925, 24.472], [7.739, 1.38, 26.373], [1.911, 2.761, 26.377], [1.934, 4.134, 24.473], [7.733, 0.019, 28.289], [7.711, 1.363, 30.251], [1.96, 2.76, 30.247], [1.934, 4.135, 28.288], [7.733, 5.467, 24.445], [7.713, 6.818, 26.374], [1.939, 8.185, 26.356], [1.935, 9.587, 24.425], [7.733, 5.478, 28.317], [7.74, 6.833, 30.252], [1.931, 8.186, 30.269], [1.935, 9.592, 28.338], [3.878, 10.925, 24.425], [3.87, 1.38, 26.372], [5.828, 2.759, 26.377], [5.805, 4.109, 24.446], [3.879, 0.02, 28.334], [3.899, 1.364, 30.251], [5.782, 2.759, 30.248], [5.805, 4.11, 28.316], [3.876, 5.467, 24.453], [3.898, 6.818, 26.374], [5.801, 8.184, 26.356], [5.806, 9.562, 24.451], [3.876, 5.477, 28.309], [3.87, 6.833, 30.252], [5.809, 8.185, 30.268], [5.806, 9.562, 28.308]]}, "superlattice_after_relaxing": {"cell_A": [[7.74, 0.0, 0.0], [0.0, 10.946, 0.0], [0.0, 0.0, 31.21]], "symbols": ["Ge", "Ge", "Ge", "Ge", "Ge", "Si", "Si", "Si", "Si", "Si", "Si", "Ge", "Si", "Ge", "Si", "Si", "Ge", "Si", "Ge", "Ge", "Ge", "Ge", "Ge", "Si", "Si", "Ge", "Ge", "Ge", "Si", "Si", "Ge", "Si", "Ge", "Ge", "Ge", "Ge", "Ge", "Si", "Si", "Si", "Si", "Si", "Si", "Ge", "Si", "Ge", "Si", "Si", "Ge", "Si", "Ge", "Ge", "Ge", "Ge", "Ge", "Si", "Si", "Ge", "Ge", "Ge", "Si", "Si", "Ge", "Si", "Si", "Si", "Si", "Si", "Si", "Ge", "Ge", "Si", "Si", "Si", "Ge", "Si", "Si", "Si", "Si", "Ge", "Si", "Ge", "Si", "Si", "Si", "Si", "Si", "Si", "Si", "Si", "Si", "Si", "Si", "Si", "Si", "Ge", "Si", "Si", "Si", "Si", "Si", "Ge", "Ge", "Si", "Si", "Si", "Ge", "Si", "Si", "Si", "Si", "Ge", "Si", "Ge", "Si", "Si", "Si", "Si", "Si", "Si", "Si", "Si", "Si", "Si", "Si", "Si", "Si", "Ge"], "positions_A": [[0.001, -0.004, 0.978], [0.001, 1.361, 2.979], [1.965, 2.763, 2.993], [1.941, 4.15, 0.989], [0.014, 10.918, 4.975], [0.029, 1.385, 6.895], [1.907, 2.761, 6.881], [1.933, 4.109, 4.964], [0.0, 5.523, 0.995], [0.027, 6.803, 2.973], [1.91, 8.189, 3.008], [1.941, 9.512, 1.015], [0.012, 5.453, 4.904], [0.026, 6.809, 6.884], [1.963, 8.189, 6.878], [1.935, 9.515, 4.942], [3.869, 0.034, 0.984], [3.868, 1.36, 2.96], [5.774, 2.765, 2.983], [5.8, 4.138, 0.965], [3.858, 10.918, 4.897], [3.842, 1.385, 6.883], [5.836, 2.763, 6.872], [5.805, 4.145, 4.93], [3.87, 5.524, 0.972], [3.843, 6.804, 2.994], [5.833, 8.189, 3.005], [5.798, 9.526, 0.976], [3.857, 5.449, 4.973], [3.843, 6.808, 6.893], [5.774, 8.191, 6.874], [5.806, 9.568, 4.941], [0.014, 0.028, 8.849], [0.003, 1.366, 10.872], [1.964, 2.769, 10.886], [1.934, 4.115, 8.854], [0.013, 10.915, 12.861], [0.025, 1.365, 14.801], [1.908, 2.757, 14.786], [1.935, 4.111, 12.861], [0.012, 5.507, 8.893], [0.031, 6.799, 10.854], [1.907, 8.186, 10.868], [1.936, 9.512, 8.875], [0.012, 5.458, 12.79], [0.025, 6.819, 14.763], [1.96, 8.213, 14.758], [1.936, 9.512, 12.802], [3.857, 0.028, 8.899], [3.865, 1.368, 10.859], [5.774, 2.769, 10.884], [5.805, 4.149, 8.876], [3.858, 10.917, 12.783], [3.845, 1.365, 14.784], [5.835, 2.76, 14.776], [5.803, 4.148, 12.832], [3.858, 5.506, 8.847], [3.839, 6.8, 10.862], [5.836, 8.186, 10.881], [5.806, 9.561, 8.875], [3.857, 5.463, 12.858], [3.845, 6.817, 14.784], [5.777, 8.215, 14.781], [5.805, 9.561, 12.823], [7.745, 10.956, 16.717], [7.742, 1.387, 18.636], [1.911, 2.764, 18.642], [1.928, 4.105, 16.715], [7.731, 0.019, 20.544], [7.71, 1.368, 22.504], [1.961, 2.768, 22.499], [1.935, 4.148, 20.543], [7.743, 5.455, 16.732], [7.715, 6.821, 18.641], [1.937, 8.185, 18.603], [1.932, 9.59, 16.669], [7.731, 5.484, 20.583], [7.74, 6.836, 22.518], [1.931, 8.188, 22.527], [1.936, 9.593, 20.592], [3.867, 10.922, 16.722], [3.868, 1.388, 18.652], [5.828, 2.764, 18.65], [5.81, 4.125, 16.735], [3.881, 0.021, 20.604], [3.899, 1.368, 22.516], [5.781, 2.766, 22.51], [5.804, 4.117, 20.582], [3.865, 5.454, 16.708], [3.896, 6.819, 18.622], [5.804, 8.188, 18.608], [5.81, 9.599, 16.728], [3.878, 5.487, 20.565], [3.87, 6.836, 22.511], [5.809, 8.185, 22.529], [5.805, 9.559, 20.568], [7.734, 10.927, 24.45], [7.74, 1.379, 26.349], [1.91, 2.761, 26.354], [1.934, 4.138, 24.454], [7.731, 0.021, 28.264], [7.712, 1.39, 30.203], [1.961, 2.769, 30.199], [1.933, 4.146, 28.253], [7.733, 5.471, 24.439], [7.711, 6.824, 26.367], [1.939, 8.19, 26.349], [1.936, 9.59, 24.412], [7.731, 5.478, 28.305], [7.74, 6.828, 30.245], [1.934, 8.165, 30.252], [1.935, 9.598, 28.34], [3.877, 10.928, 24.415], [3.87, 1.382, 26.362], [5.829, 2.759, 26.357], [5.805, 4.114, 24.433], [3.881, 0.022, 28.326], [3.896, 1.387, 30.223], [5.78, 2.771, 30.213], [5.805, 4.114, 28.286], [3.876, 5.471, 24.439], [3.899, 6.823, 26.358], [5.801, 8.189, 26.337], [5.805, 9.566, 24.435], [3.878, 5.474, 28.284], [3.869, 6.828, 30.224], [5.805, 8.163, 30.23], [5.806, 9.564, 28.292]]}, "run_times": ["r²SCAN+rVV10 relaxation of a strained layer in VASP, 2 runs (32 atoms): 909 to 2,301 s each on 16 vCPUs (AMD EPYC, Intel Xeon).", "r²SCAN and HSE06 levels of a strained layer in VASP, 2 runs (32 atoms): 581 to 1,586 s each on 16 vCPUs (AMD EPYC, Intel Xeon).", "r²SCAN levels of a strained layer, without and with spin–orbit coupling, in VASP, 2 runs (32 atoms): 408 to 414 s each on 16 vCPUs (AMD EPYC).", "r²SCAN relaxation of the superlattice in VASP (128 atoms): 628 s on 60 vCPUs (Intel Xeon)."]}